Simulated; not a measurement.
{"formula": "LiGdF4", "space_group": "I4_1/a", "property": "a first look at the mean thermal expansion and, from orthorhombic up, each axis's", "method": {"name": "quasi-harmonic phonons in a learned potential, starting from the crystal as relaxed in r²SCAN", "program": "the learned potential PET-OMat", "settings": {"potential": "PET-OMat"}, "run_in": "PET-OMat", "by_quantity": ["bulk modulus: PET-OMat, Reuss's bound at 300 K, on a structure that the potential relaxed and DFT didn't", "Grüneisen parameter: PET-OMat, quasi-harmonic to first order, on a structure that the potential relaxed and DFT didn't, at 300 K", "heat capacity: PET-OMat, quasi-harmonic to first order, at constant pressure, on a structure that the potential relaxed and DFT didn't, at 300 K", "linear thermal expansion: PET-OMat, quasi-harmonic to first order, on a structure that the potential relaxed and DFT didn't, at 300 K; a mean over directions", "mean linear thermal expansion: PET-OMat, quasi-harmonic to first order, on a structure that the potential relaxed and DFT didn't; a mean over directions"], "in_general": "The potential, not DFT, relaxes the crystal, whose phonons are calculated with it pulled and pushed. Grüneisen's relation gives the expansion, at the volume of 0 K. A potential's phonons can change erratically with strain. Which axis expands most is often wrong. The potential gives the forces and stresses. Our own scripts relax the crystal and take its compliance and force constants by finite differences, phonopy interpolates those, and the scripts sum over the modes.", "caveats": ["This first-order formula was chosen here over the full quasi-harmonic one because it matched measured expansions better, and this crystal may have been among those compared."]}, "caution": "Some of these results are doubtful; see the notes after them.", "values": {"mean_linear_thermal_expansion_at_300_K_by_a_learned_potential_in_10⁻⁶/K": 14.1, "mean_linear_thermal_expansion_from_300_to_1000_K_by_a_learned_potential_in_10⁻⁶/K": 16.3, "mean_Grüneisen_parameter_at_300_K_by_a_learned_potential": 1.09, "thermal_pressure_coefficient_at_300_K_by_a_learned_potential_in_MPa/K": 3.01, "Reuss_bulk_modulus_at_300_K_by_a_learned_potential_in_GPa": "69.4 (and 73.6 at 0 K without vibrations)", "heat_capacity_at_constant_pressure_at_300_K_by_a_learned_potential_in_J/(K·mol_of_atoms)": 22.0, "thermal_expansion_along_a_at_300_K_by_a_learned_potential_in_10⁻⁶/K": 15.4, "thermal_expansion_along_b_at_300_K_by_a_learned_potential_in_10⁻⁶/K": 15.4, "thermal_expansion_along_c_at_300_K_by_a_learned_potential_in_10⁻⁶/K": 11.6}, "structure": {"origin_choice": 2, "cell": {"a": 5.208, "c": 10.959}, "sites": [["Li", "4a", 0, 0.25, 0.125], ["Gd", "4b", 0, 0.25, 0.625], ["F", "16f", 0.1603, 0.0284, 0.7946]], "relaxed_in": "r²SCAN", "starting_structure": "a calculated one, made by putting other elements into a structure from the Materials Project or the Crystallography Open Database and relaxing it with the learned potential PET-OMat"}, "notes_on_the_results": {"notes": ["Thermal expansion, quasi-harmonic to first order, in the learned potential PET-OMat, which learned PBE. The potential itself relaxed the crystal, to 12.85 Å³ per atom, and every value here is for that structure, which DFT didn't relax. The phonons are on a dense mesh, with the crystal pulled and pushed a little. The axes are those of its cell in I4_1/a, with a = 5.28 and c = 11.04 Å. The values along them are very unsure: the length of our pulls alone can part two equivalent directions by 10 × 10⁻⁶/K, as it did when hcp Zr was treated as orthorhombic. It leaves out electrons, spins, defects, melting and other changes of phase, and any anharmonicity beyond the modes' shift with strain. PET-OMat takes no spins as input, and learned mostly from parallel ones.", "At 300 K the mean linear coefficient is 14.1 × 10⁻⁶/K: 15.4 across c and 11.6 along c. The mean coefficient is 4.3 at 100 K, 11.2 at 200 K, 15.4 at 400 K, 16.1 at 500 K, 16.7 at 700 K and 17.0 at 1000 K, and averages 16.3 from 300 to 1000 K. The modes and the stiffness are kept as at 0 K, so a real crystal's coefficient usually rises further when hot.", "At 300 K the coefficient is the mean Grüneisen parameter, 1.09, times the heat capacity, 2.77 J/(K cm³), over three times the bulk modulus, 70.9 GPa by Reuss's bound, all at the volume that zero-point motion gives at 0 K. The first two multiply to the thermal pressure coefficient, by which the pressure rises at fixed volume: 3.01 MPa/K.", "The lowest third of the modes, at 124 cm⁻¹ on average and with 56% of their kinetic energy on F, have a Grüneisen parameter of 0.30, and add 1.4 × 10⁻⁶/K to the mean coefficient. For the middle third (262 cm⁻¹, 85% on F) those are 1.29 and 5.7, and for the highest (383 cm⁻¹, 59% on F) 1.85 and 7.0.", "If the cell were held, the thermal pressure would grow by 2.95 across c and 3.22 along c, in MPa/K. The compliances that turn that into strain, at the volume of 0 K, are S₁₁ + S₁₂ = 9.08, S₁₃ = −3.53 and S₃₃ = 10.1 per TPa.", "Zero-point motion changes the static crystal's volume by +1.20%, and warming to 300 K by a further +0.67%. That takes the bulk modulus from the static crystal's 73.6 GPa to 69.4. The heat capacity at 300 K is 21.7 J/(K·mol of atoms) at constant volume, and 22.0 at constant pressure."], "on_the_method": {"caveats": ["The phonons are on a dense mesh, with the crystal pulled and pushed a little. The axes are those of its cell in I4_1/a, with a = 5.28 and c = 11.04 Å. The values along them are very unsure: the length of our pulls alone can part two equivalent directions by 10 × 10⁻⁶/K, as it did when hcp Zr was treated as orthorhombic. It leaves out electrons, spins, defects, melting and other changes of phase, and any anharmonicity beyond the modes' shift with strain."]}}, "run_times": {"this_calculation": ["The learned potential PET-OMat, relaxation (12 atoms): 13 s on 4 vCPUs (AMD EPYC).", "The learned potential PET-OMat, relaxation, and quasi-harmonic phonons in supercells (12-atom unit cell): 69 s on 4 vCPUs (AMD EPYC).", "Together these used 5.5 vCPU-minutes."]}}